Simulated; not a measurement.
{"formula": "MoO3", "space_group": "Pnma", "property": "relaxed structure and ground state", "method": {"name": "HSEsol", "program": "dft", "in_general": "The crystal is relaxed with density functional theory in a plane-wave PAW code, using HSEsol, a hybrid of PBEsol with a quarter of exact exchange at short range, with spin. DFT starts from a learned potential's guess (PET-MAD or PET-OMat) where that lies near the starting structure, and from the starting structure too where the guess goes far. A few collinear magnetic orders are tried wherever a moment survives, and the relaxation keeps the starting symmetry unless such an order lowers it. All this is at 0 K, for perfectly ordered crystals, without zero-point energy, spin–orbit coupling, a Hubbard U or long-range dispersion forces. Here r²SCAN relaxes each crystal first and searches its magnetic orders. HSEsol then relaxes it again on a coarser k-mesh, and its energy is corrected to the usual mesh by the change that r²SCAN shows between the two. In HSE06, where we tested it, that leaves an error of about 2 meV per atom in an insulator, and up to 20 in a metal. Where both functionals give a crystal no moments and a gap of over 0.15 eV, and r²SCAN shows that the coarser mesh displaces its structure, that is corrected in the same way.", "caveats": ["HSEsol keeps HSE06's screening length, which HSE06's authors chose partly by its agreement with 13 solids' measured band gaps, and this crystal may have been among them."]}, "values": {"volume_Å3_per_atom": 13.53, "density_g_per_cm3": 4.42, "formation_energy_eV_per_atom": -1.891, "band_gap_eV": 3.26, "least_direct_gap_eV": 4.25, "magnetic_order": "none"}, "structure": {"cell": {"a": 15.383, "b": 3.648, "c": 3.856}, "sites": [["Mo", "4c", 0.0935, 0.25, 0.0734], ["O", "4c", 0.0796, 0.25, 0.5189], ["O", "4c", 0.2, 0.25, 0.0318], ["O", "4c", 0.4411, 0.25, 0.4987]], "relaxed_in": "HSEsol", "starting_structure": "a measured one from the Crystallography Open Database", "before_relaxation": {"space_group": "Pnma", "cell": {"a": 13.86, "b": 3.697, "c": 3.962}, "sites": [["Mo", "4c", 0.1013, 0.25, 0.085], ["O", "4c", 0.0881, 0.25, 0.5211], ["O", "4c", 0.2212, 0.25, 0.0348], ["O", "4c", 0.4361, 0.25, 0.5019]]}}, "measured": ["Measured at an unlisted temperature: a = 13.860 Å, b = 3.697 Å and c = 3.962 Å (Sitepu, Powder Diffraction, 2009; COD 9014987). The relaxed volume is 6.6% larger. In the measured cell, the relaxed fractional coordinates put every atom within 0.30 Å of its measured place."], "notes_on_the_results": {"notes": ["Relaxed MoO₃: space group Pnma, 16 atoms in the primitive cell, 13.53 Å³ per atom, 4.42 g/cm³", "Neighbours: Mo has 6 O at 1.65 to 2.36 Å [MoO₆ octahedron, uneven bonds, angles 73 to 105°]. O1 has 2 Mo at 1.73 and 2.15 Å (167° apart). O2 has 1 Mo at 1.65 Å. O3 has 3 Mo (2 at 1.92 and 1 at 2.36 Å, the nearest two 143° apart). The shortest Mo–Mo distance is 3.45 Å.", "The strongest bonds, judged by their lengths, form layers, and the shortest contact between those is O–O at 3.07 Å.", "Formation energy: −1.891 eV per atom, from bcc Mo (space group Im-3m) and O₂ molecules.", "Magnetism: no moments.", "r²SCAN had relaxed the crystal to 13.00 Å³ per atom.", "Band gap (HSEsol): 3.26 eV, indirect, from the zone-boundary point k = (0, 0.5, 0.5) to Γ. The least direct gap is 4.25 eV, at Γ. On this structure r²SCAN's gap is 2.34 eV, and its least direct gap is 3.26 eV. Here k is in the reciprocal axes of the conventional cell."]}, "run_times": {"this_calculation": ["r²SCAN single point, 3 runs (16 atoms): from 5 s (30 k-points) to 19 s (50 k-points, spin-polarised) on 4 vCPUs (AMD EPYC), summing to 36 s.", "r²SCAN relaxation (16 atoms, 50 k-points, 12 steps): 46 s on 4 vCPUs (AMD EPYC).", "r²SCAN relaxation (16 atoms, 196 k-points, 2 steps): 7 s on 16 vCPUs (AMD EPYC).", "HSEsol relaxation, 2 runs (16 atoms, 30 k-points): 44 s (2 steps) and 4.6 min (14 steps) on 16 vCPUs (AMD EPYC).", "r²SCAN single point with band energies (16 atoms, 50 k-points, bands at 81 k-points): 5 s on 16 vCPUs (AMD EPYC).", "r²SCAN single point with band energies (16 atoms, 50 k-points, bands at 15 k-points): 10 s on 4 vCPUs (AMD EPYC).", "HSEsol single point with band energies (16 atoms, 50 k-points, bands at 3 k-points): 50 s on 16 vCPUs (AMD EPYC).", "Together these used 1.8 vCPU-hours."]}}